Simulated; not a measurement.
{"formula": "Mg2Pt3O8", "space_group": "R-3m", "property": "band gap under pressure", "method": {"name": "r²SCAN, from cells of slightly less and more volume with the shape and atoms relaxed, at 0 K", "program": "dft", "known_error": "In our tests of r²SCAN on nine mostly stiff crystals without moments, the gap's dE/d ln V was on average 1.0 eV from the measured one and its dE/dP 7 meV per GPa, though a soft crystal's error per GPa can be many times that."}, "notes": ["The slopes leave out spin–orbit coupling, which can change them.", "The remaining notes are on the crystal's structure and ground state.", "In our tests on compounds of Rh, Ir, Pd, Pt or Au with oxygen or a halogen, the gap in r²SCAN was typically 30 to 50% narrower than HSE06's, which may itself be too wide."], "caution": "Some of these results are doubtful; see the notes after them.", "structure": {"cell": {"a": 6.018, "c": 14.593}, "sites": [["Mg", "6c", 0, 0, 0.353], ["Pt", "9d", 0.5, 0, 0.5], ["O", "6c", 0, 0, 0.0983], ["O", "18h", 0.1521, 0.8479, 0.2457]], "relaxed_in": "r²SCAN", "starting_structure": "a calculated one, made by putting other elements into a structure from the Materials Project or the Crystallography Open Database and relaxing it with the learned potential PET-OMat"}, "values": {"gap_slope_with_pressure_meV_per_GPa": 2.5, "gap_slope_with_log_volume_eV": -0.36, "least_direct_gap_slope_with_log_volume_eV": -0.09, "hydrostatic_bulk_modulus_GPa": 145}, "ground_state": {"method": "r²SCAN", "program": "dft", "energy_above_hull_meV_per_atom": 27, "band_gap_eV": 2.16, "band_gap_with_spin_orbit_eV": 2.18, "magnetic_order": "none"}, "notes_on_the_results": {"notes": ["With 2% less and more volume (steps of 0.02 in ln V), and the shape and atoms relaxed, the pressure changes by +3.02 and −2.76 GPa, which is a bulk modulus of 145 GPa. Each 1% of volume changes a by 0.30% and c by 0.40%.", "The r²SCAN gap changes by +6 meV when squeezed and by −8 meV when stretched, so dE/d ln V is −0.36 eV and dE/dP is 2.5 meV per GPa.", "The least direct gap changes by +1 meV when squeezed and by −3 meV when stretched, so its dE/d ln V is −0.09 eV and its dE/dP is 0.7 meV per GPa. The two sides differ, so that slope is rough.", "A slope of under 1 eV in the volume is within the method's error, so even its sign is unsure."]}, "run_times": {"this_property": ["r²SCAN relaxation in a fixed cell, 5 runs (13 atoms, 7×7×7 k-mesh): from 6 s to 13 s (both of those: 1 step) on 16 vCPUs (AMD EPYC), summing to 48 s.", "r²SCAN single point with band energies, 3 runs (13 atoms, 4×4×4 k-mesh, bands at 40 k-points): 10 s each on 4 vCPUs (AMD EPYC), summing to 30 s.", "Together these used 15 vCPU-minutes."]}}